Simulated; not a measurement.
{"formula": "HgHI", "space_group": "C2", "property": "orbital make-up of the electronic states", "method": {"name": "r²SCAN+rVV10, with Löwdin's projections of the states", "program": "our DFT code", "known_error": "In our tests on 61 crystals, our DFT code and VASP agreed within 0.05 eV on a centre and 1 point on a share nine times in ten, but another choice of orbitals often changes a share by 10 to 60% of itself, and typically moves a centre by 0.1 eV, or by 0.3 for an early metal's d and 0.7 for a metal's p."}, "notes": ["Our DFT code projects the states on free atoms' orbitals, made orthogonal by Löwdin's method, and our own script averages over energy, so counts and shares are approximate.", "A shell's centre is the mean energy of the middle 80% of its filled states, over all its element's atoms, and its marks are the means around their 10% and 90% points. Its count includes its share of the bonds, so a formally empty shell has one too.", "Energies are from the valence-band top, and states are counted down to −12 eV, or −17 for Hg 5d and I 5p. A shell may have gaps between its marks, so its centre is a mean and needn't be a level. Weight in a distant band can pull a mark far out, and the centre too.", "The shares of the highest filled and the lowest empty state are means over any states that are degenerate with them. Those within 0.3 eV can differ, since a flatter band nearby can outweigh that state.", "These states are calculated without spin–orbit coupling, which would split Hg 5d and I 5p.", "The remaining notes are on the crystal's structure and ground state.", "The gap in r²SCAN+rVV10 is typically 20 to 30% too narrow, by our tests.", "With spin–orbit coupling a gap in r²SCAN+rVV10 is usually too narrow, so it needn't be nearer the real one than the gap without."], "caution": "Some of these results are doubtful; see the notes after them.", "values": {"filled_shells": {"Hg 5d": {"electrons_per_atom": 10.0, "centre_eV": -5.76, "lower_mark_eV": -6.7, "upper_mark_eV": -5.0}, "H 1s": {"electrons_per_atom": 1.0, "centre_eV": -4.62, "lower_mark_eV": -4.8, "upper_mark_eV": -4.2}, "I 5p": {"electrons_per_atom": 5.5, "centre_eV": -1.49, "lower_mark_eV": -4.2, "upper_mark_eV": -0.3}}, "shares_within_0.3_eV_of_the_valence_band_top_percent": {"I 5p": 72, "Hg 5d": 2, "the rest": 25}, "shares_within_0.3_eV_of_the_conduction_band_bottom_percent": {"I 5p": 30, "Hg 5d": 1, "H 1s": 1, "the rest": 67}, "shares_of_the_highest_filled_state_percent": {"I 5p": 68, "Hg 5d": 2, "the rest": 30}, "shares_of_the_lowest_empty_state_percent": {"I 5p": 29, "H 1s": 2, "Hg 5d": 2, "the rest": 68}}, "structure": {"cell": {"a": 4.304, "b": 7.372, "c": 11.262, "beta": 91.26}, "sites": [["Hg", "4c", 0.0689, 0, 0.3874], ["H", "4c", 0.0739, 0.0036, 0.0178], ["I", "4c", 0.0142, 0.6635, 0.2364]], "relaxed_in": "r²SCAN+rVV10", "starting_structure": "a calculated one from the Open Quantum Materials Database"}, "ground_state": {"method": "r²SCAN+rVV10", "program": "our DFT code", "energy_above_hull_meV_per_atom": 41, "magnetic_order": "none"}, "notes_on_the_results": {"notes": ["The rest of the states lies in shells that aren't named, such as most elements' outer s, or in no orbital, as between the atoms. At the conduction-band bottom it is so large that the named shells are a poor description. Most metals' empty p shells aren't projected on, so their neighbours' counts and shares take in part of that weight.", "The remaining notes are on the crystal's structure and ground state.", "The crystal's relaxation began in space group P1 with 6 atoms in the primitive cell, and ended within 0.03 Å of the higher symmetry of space group C2."]}, "run_times": {"this_property": ["Our DFT code, r²SCAN+rVV10 single point with density of states (6 atoms, 147 k-points, 1,125-point k-mesh for the density of states): 70 s on 16 vCPUs (Intel Xeon)."]}}